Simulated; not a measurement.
{"formula": "ScInSe2", "space_group": "R3m", "property": "relaxed structure and formation energy", "method": {"name": "r²SCAN+rVV10", "program": "dft", "known_error": "On compounds with a large volume per atom in our tests, it missed measured formation enthalpies by 0.06 eV per atom and volumes by 1.7% on average. Its competing phases and elements may have used any of our builds. Put on one zero, their energies agreed within 0.13 meV per atom in nine of ten, but about one magnetic run in fifty ended in another state."}, "notes": ["A learned potential took the relaxation's first steps, and DFT finished it. No distortion of lower symmetry was looked for, except any that an order of spins or orbitals brings, so the crystal may be unstable against one.", "The hull is built from a list of measured and predicted phases of these elements, in the same method. Most of those were relaxed by a learned potential and then loosely by DFT, which in a few left the potential's cell as it was.", "In our tests the cohesive energies of 22 transition metals missed by 0.4 eV per atom on average, and a compound carries its elements' errors in proportion.", "A label such as Se1 counts that element's sites, in the structure's order.", "The formation energy is relative to hcp Sc (ferromagnetic in r²SCAN+rVV10, unlike the real metal; the moments lower that metal by about 40 meV per Sc atom), fcc In and trigonal Se."], "caution": "Some of these results are doubtful; see the notes after them.", "values": {"formation_energy_eV_per_atom": -1.353, "energy_above_hull_meV_per_atom": 46, "cohesive_energy_eV_per_atom": 4.42, "band_gap_eV": 0.07, "gap_is_direct": false, "least_direct_gap_eV": 1.15, "density_g_per_cm3": 5.26, "volume_Å3_per_atom": 25.06, "magnetic_order": "none", "dimensions_of_bonding": 3, "is_polar": true, "nearest_neighbours_Å": {"Sc–Se": 2.71, "In–Se": 3.21}, "neighbours": {"Sc": "6 Se (3 at 2.71 and 3 at 2.72 Å) [ScSe₆ octahedron]", "In": "6 Se (3 at 3.21 and 3 at 3.24 Å) [InSe₆ trigonal prism]", "Se1": "3 Sc at 2.72 Å and 3 In at 3.24 Å", "Se2": "3 Sc at 2.71 Å and 3 In at 3.21 Å"}, "shortest_distances_of_other_pairs_Å": {"Sc–Sc": 3.87, "In–In": 3.87, "Sc–In": 3.9}, "lowest_mixture_of_other_formulas": [{"formula": "Sc2Se3", "space_group": "Fddd", "share_of_atoms": 0.625, "formation_energy_eV_per_atom": -1.976, "structure_is_from": "the Materials Project"}, {"formula": "InSe", "space_group": "R3m", "share_of_atoms": 0.25, "formation_energy_eV_per_atom": -0.654, "structure_is_from": "the Materials Project"}, {"formula": "In", "share_of_atoms": 0.125}], "energy_above_that_mixture_meV_per_atom": 46}, "structure": {"cell": {"a": 3.869, "c": 23.192}, "sites": [["Sc", "3a", 0, 0, 0], ["In", "3a", 0, 0, 0.168], ["Se", "3a", 0, 0, 0.3999], ["Se", "3a", 0, 0, 0.6007]], "relaxed_in": "r²SCAN+rVV10", "before_relaxation": {"source": "a calculated one from the Alexandria database", "space_group": "R3m", "cell": {"a": 3.912, "c": 23.36}, "sites": [["Sc", "3a", 0, 0, 0], ["In", "3a", 0, 0, 0.1677], ["Se", "3a", 0, 0, 0.3997], ["Se", "3a", 0, 0, 0.6011]]}}, "notes_on_the_results": {"notes": ["With a gap as narrow as this crystal's, r²SCAN+rVV10 can put the wrong valley lowest, as it does in Ge.", "Through its 6 Se, Sc shares a face with 1 In, edges with 6 Sc and 3 In, and corners with 9 In. Through its 6 Se, In shares a face with 1 Sc, edges with 3 Sc and 6 In, and corners with 9 Sc.", "Another structure of this formula, one built by analogy with a form of TlScSe₂, in space group R-3m, lies 10 meV per atom below the crystal. That structure has a formation energy of −1.363 eV per atom and 25.0 Å³ per atom, and is listed with 4 atoms in its primitive cell. On its own mesh of k-points, that structure's gap is 0.2 eV in r²SCAN+rVV10 (a full calculation, which looks between those k-points, may find it up to 1 eV narrower, or closed).", "No lower state came from starting with parallel spins.", "The band gap is indirect, from the zone-boundary point k = (0, 0, 1.5) to the zone-boundary point k = (0, 0.5, 1). The least direct gap lies at the zone-boundary point k = (0, 0, 1.5). Here k is in the reciprocal axes of the conventional cell.", "In r²SCAN+rVV10, a gap as narrow as this crystal's is often half the real one, or less."]}, "run_times": {"relaxation_and_ground_state": ["The learned potential PET-MAD, first guess at the structure, which DFT may not use (4 atoms): 14 s on 4 vCPUs (AMD EPYC).", "r²SCAN+rVV10 single point, 5 runs (4 atoms): from 5 s (100 k-points, spin-polarised) to 9 s (432 k-points, spin-polarised, light settings) on 4 vCPUs (AMD EPYC), summing to 34 s.", "r²SCAN+rVV10 relaxation (4 atoms, 242 k-points, 7 steps): 12 s on 4 vCPUs (AMD EPYC).", "r²SCAN+rVV10 relaxation (4 atoms, 2,646 k-points, 3 steps): 13 s on 16 vCPUs (AMD EPYC).", "r²SCAN+rVV10 single point with band energies, 3 runs (4 atoms, 256 k-points): from 6 s (bands at 19 k-points) to 12 s (bands at 151 k-points) on 4 vCPUs (AMD EPYC), summing to 25 s.", "Together these used 9.1 vCPU-minutes."]}}